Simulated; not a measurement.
{"formula": "In4As3P", "space_group": "Pmm2", "property": "point defect", "of": {"defect": "P vacancy"}, "method": {"name": "r²SCAN+rVV10 supercell at one k-point, searched from several starting structures in PBEsol, corrected for its size, and set against HSE06's band edges", "program": "VASP 6.6.1, with our DFT code for the band edges and the permittivity, and pydefect 0.10.1 for the correction", "known_error": "Seven anion vacancies' levels were 0.6 eV from measured ones on average; formation energies were 0.5 eV off for Schottky and Frenkel pairs, nearly all in halides, and a like calculation of neutral oxygen vacancies was 0.8 eV off."}, "caution": "Some of these results are doubtful; see the notes after them.", "values": {"host_band_gap_eV": 0.64, "stable_charges": [1, -1], "transition_levels": [{"charges": "+1/-1", "above_valence_band_eV": 0.45, "below_conduction_band_eV": 0.18}], "formation_energy_with_fermi_level_at_valence_band_top_eV": {"+3": 1.77, "+2": 1.95, "+1": 1.73, "0": 2.3, "-1": 2.63, "-2": 3.96}, "formation_energy_with_fermi_level_in_mid_gap_eV": 2.05, "growth_for_these_energies": {"favours_the_defect": "most", "chemical_potentials_from_elements_at_0_K_eV": {"P": -0.7}, "in_equilibrium_with": ["elemental In", "solid InAs from the Materials Project"]}, "opposite_growth": {"chemical_potentials_from_elements_at_0_K_eV": {"P": 0.0}, "in_equilibrium_with": ["elemental P"], "adds_to_formation_energy_eV": 0.7}, "capture_of_a_carrier": {"charge_before": -1, "captures": "hole", "zero_phonon_line_eV": 0.33, "relaxation_energy_eV": 0.2, "mean_phonon_energy_meV": 15, "huang_rhys_factor": 13.9, "classical_barrier_to_nonradiative_capture_eV": 0.02, "emission_peak_if_radiative_eV": null, "emission_width_at_300_K_eV": null}}, "structure": {"cell": {"a": 4.264, "b": 8.531, "c": 6.032}, "sites": [["In", "1a", 0, 0, 0], ["In", "1b", 0, 0.5, 0.0151], ["In", "2h", 0.5, 0.2559, 0.4998], ["As", "1c", 0.5, 0, 0.2544], ["As", "2g", 0, 0.2536, 0.7538], ["P", "1d", 0.5, 0.5, 0.2532]], "relaxed_in": "r²SCAN+rVV10", "starting_structure": "a calculated one from the Materials Project"}, "ground_state": {"method": "r²SCAN+rVV10", "program": "our DFT code", "energy_above_hull_meV_per_atom": 2, "magnetic_order": "none"}, "notes_on_the_results": {"notes": ["Charges from +3 to −3 were calculated, in a supercell of 48 atoms whose images lie 10.4 Å apart. There, at one mean-value k-point, away from Γ, VASP relaxed 21 defect structures with PBEsol, and then, with r²SCAN+rVV10, the best at each charge that the defect held. A relaxation stops, often at its first step in the second functional, once it is predicted to gain under 4 meV more in the first or 8 meV in the second, and that gain is counted. One that runs out of steps may have up to 50 meV left. The size correction (after Kumagai and Oba) uses a static permittivity of 13.7 to 14.4 by axis, from our DFT code's perturbation theory with r²SCAN. That functional gives this crystal a direct gap of only 0.36 eV, so the permittivity is a rough one, from a coarse k-mesh that avoids the points of high symmetry.", "Aligned by the mean electrostatic potential, HSE06's valence-band top lies 0.16 eV below r²SCAN+rVV10's, and its conduction-band bottom 0.15 eV above r²SCAN+rVV10's, whose gap is 0.33 eV with the supercell's settings. Unless it is said below, a deep level stays put while those edges move, so its depth changes by that edge's shift.", "The level (+1/−1) takes more than one electron at once (negative U), and there the charge 0 lies 0.12 eV higher.", "At a charge of +1, its 4 nearest In (at first 2.56 Å away) move by up to 0.4 Å outwards and 0.5 Å inwards. At a charge of −1, its 4 nearest In (at first 2.56 Å away) move about 0.35 Å inwards.", "At a charge of +3 it or the atoms near it can rearrange, but the best such structure that was found misses being stable by 0.05 eV where it comes nearest: its 4 nearest In (at first 2.56 Å away) move about 0.55 Å outwards.", "These energies put the crystal 2 meV per atom above its competing phases of other formulas, which is within the functional's error, so it is taken as level with them, which narrows the chemical potentials' range or fixes them.", "At a charge of −1 the defect can capture a hole from the valence-band top, which frees 0.33 eV. The atoms then move, by 4.5 amu^½ Å in mass-weighted distance, and give 0.20 eV to phonons, so the emission peaks at 0.13 eV. Of that relaxation, 0.02 eV is the correction for the cell's size, mostly for the ions' polarisation beyond it. The motion and its forces are only those within the cell. By the forces that set off that motion, the phonons' mean energy is 15 meV, and so the Huang–Rhys factor is 14. That makes the band 0.13 eV wide at half its height in the cold, and 0.24 eV at 300 K. The two states' parabolas cross 0.02 eV up, which is the classical barrier to capture without light. Any error in HSE06's gap passes into these energies. This capture is at the level (0/−1), 0.33 eV above the valence-band top and 0.30 eV below the conduction-band bottom. That isn't among the levels above, since the state at a charge of 0 misses being stable by 0.12 eV where it comes nearest. In that state, with one unpaired electron and 62% of the atoms' spin on four In and four As, its 4 nearest In (at first 2.56 Å away) move about 0.3 Å inwards. Stiff modes rule the phonons' mean energy, so the Huang–Rhys factor is a lower bound. By these energies so much of what the capture frees goes to phonons that it would hardly give light, so its peak and width are only for information. In our tests in GaN, this method's emission peaks were 0.15 to 0.9 eV too low.", "With the Fermi level at the valence-band top, the formation energy is 5.17 eV at a charge of −3. By these runs that charge is never stable, and in a larger cell the defect may not keep it.", "The remaining notes are on the crystal's structure and ground state.", "In r²SCAN+rVV10, a gap as narrow as this crystal's is often half the real one, or less."]}, "run_times": {"this_property": ["Our DFT code, r²SCAN single point, 2 runs (8 atoms): 10 s (54 k-points) and 20 s (180 k-points) on 4 vCPUs (AMD EPYC).", "Our DFT code, r²SCAN single point with band energies (8 atoms, 108 k-points, bands at 135 k-points): 10 s on 16 vCPUs (AMD EPYC).", "Our DFT code, r²SCAN single point with band energies, 3 runs (8 atoms, 108 k-points): from 10 s (bands at 4 k-points) to 14 s (bands at 17 k-points) on 4 vCPUs (AMD EPYC), summing to 35 s.", "Our DFT code, HSE06 single point with band energies (8 atoms, 108 k-points, bands at 3 k-points): 2.3 min on 16 vCPUs (AMD EPYC).", "Our DFT code, r²SCAN DFPT permittivity and Born charges with their ground state (8 atoms, 54 k-points): 87 s on 16 vCPUs (AMD EPYC).", "Our DFT code, r²SCAN DFPT Γ-point phonons with their ground state (8 atoms, 54 k-points): 7.7 min on 16 vCPUs (AMD EPYC).", "pydefect, finite-size charge corrections, 25 runs: 2 to 3 s each on 4 vCPUs, summing to 60 s.", "Its runs, timed or not, include those on the perfect crystal, and any on an element, but not those behind its hull of competing phases."]}}